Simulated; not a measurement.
{"formula": "C3H12NNaO8P2", "space_group": "P-1", "property": "Seebeck coefficient against doping and temperature", "of": {"carriers": "holes"}, "method": {"name": "Boltzmann equation at a constant relaxation time, on HSE06's bands with spin–orbit coupling, as our own script fitted them to its levels and r²SCAN's", "program": "The DFT code and BoltzTraP2 26.3.1", "known_error": "In our only tests with gaps over 1 eV in r²SCAN, on three oxides and TiCoSb, whose gaps reach 2.2 eV, it fell short of all 14 measured coefficients, typically by a third. Our checks add no k-points between the lines that a note describes, so a value can occasionally be off by several times what they show, above all where many bands cross near an edge, as in a supercell."}, "notes": ["Each mass is that of one parabolic band with as many holes and the same conductivity or Seebeck coefficient.", "The values without an axis are for grains of all orientations side by side. In so low a symmetry the axes are the conductivity's principal ones, which are found anew at each doping and temperature.", "While one sign of carrier conducts, the coefficient depends on how the relaxation time changes with energy, and not on its length. The second set of values has scattering in proportion to the density of states, which in doped crystals missed measurements by more, nearly always falling short, and sometimes had the wrong sign.", "The highest power factor is sought among the dopings of 10¹⁷ to 10²¹ per cm³ that give the coefficient the carriers' own sign, and leave the Fermi level within 0.5 eV of the gap.", "Doping only moves the Fermi level in the static crystal's bands, which is crude at 10²¹ per cm³. Phonon drag and polarons are left out, and whether the crystal can be so doped or so heated isn't calculated.", "The remaining notes are on the crystal's structure and ground state.", "The gap in r²SCAN+rVV10 is typically 20 to 30% too narrow, by our tests."], "caution": "Some of these results are doubtful; see the notes after them.", "values": {"net_doping_per_cm3": [1e+18, 1e+19, 1e+20, 1e+21], "seebeck_coefficient_microvolt_per_K": {"300 K": [708, 510, 311, 104], "600 K": [726, 527, 327, 113], "900 K": [734, 536, 336, 124]}, "seebeck_coefficient_with_scattering_by_density_of_states_microvolt_per_K": {"300 K": [709, 510, 313, 122], "600 K": [742, 543, 344, 136], "900 K": [750, 552, 353, 143]}, "seebeck_coefficient_by_axis_microvolt_per_K": {"best conducting": {"300 K": [708, 510, 311, 105], "600 K": [727, 528, 328, 115], "900 K": [736, 537, 337, 125]}, "second": {"300 K": [701, 503, 303, 92], "600 K": [718, 519, 319, 104], "900 K": [727, 529, 329, 116]}, "third": {"300 K": [739, 541, 342, 135], "600 K": [745, 547, 347, 132], "900 K": [750, 552, 352, 140]}}, "conductivity_over_relaxation_time_1e18_per_ohm_m_s": {"300 K": [0.0021, 0.021, 0.2, 1.6], "600 K": [0.0013, 0.013, 0.12, 1.0], "900 K": [0.00091, 0.0091, 0.089, 0.74]}, "conductivity_over_relaxation_time_by_axis_1e18_per_ohm_m_s": {"best conducting": {"300 K": [0.0034, 0.034, 0.33, 2.6], "600 K": [0.0021, 0.021, 0.2, 1.7], "900 K": [0.0015, 0.015, 0.15, 1.2]}, "second": {"300 K": [0.0023, 0.023, 0.23, 1.7], "600 K": [0.0013, 0.013, 0.13, 1.0], "900 K": [0.00092, 0.0092, 0.09, 0.72]}, "third": {"300 K": [0.00056, 0.0055, 0.055, 0.5], "600 K": [0.00041, 0.0041, 0.041, 0.36], "900 K": [0.00032, 0.0032, 0.032, 0.28]}}, "fermi_level_below_the_valence_band_top_eV": {"300 K": [-0.17, -0.11, -0.05, 0.02], "600 K": [-0.38, -0.26, -0.14, -0.01], "900 K": [-0.59, -0.42, -0.24, -0.04]}, "conductivity_mass_in_electron_masses": {"300 K": [14, 14, 14, 17], "600 K": [22, 22, 23, 28], "900 K": [31, 31, 32, 38]}, "seebeck_mass_in_electron_masses": {"300 K": [5.3, 5.3, 5.2, 3.8], "600 K": [3.0, 3.0, 2.9, 2.1], "900 K": [2.2, 2.2, 2.1, 1.6]}, "highest_power_factor_over_relaxation_time_1e10_W_per_m_K2_s": {"300 K": 2.7, "600 K": 1.9, "900 K": 1.5}, "doping_at_that_power_factor_per_cm3": {"300 K": 4e+20, "600 K": 4e+20, "900 K": 4e+20}, "seebeck_coefficient_at_that_power_factor_microvolt_per_K": {"300 K": 196, "600 K": 204, "900 K": 202}, "gap_of_these_bands_eV": 6.67}, "structure": {"cell": {"a": 5.827, "b": 9.062, "c": 9.229, "alpha": 85.86, "beta": 77.03, "gamma": 87.71}, "sites": [["Na", "2i", 0.2012, 0.3996, 0.3808], ["C", "2i", 0.1155, 0.0143, 0.8091], ["C", "2i", 0.1696, 0.9446, 0.6597], ["C", "2i", 0.3363, 0.8088, 0.6459], ["P", "2i", 0.2363, 0.6614, 0.7929], ["P", "2i", 0.3518, 0.744, 0.457], ["O", "2i", 0.0177, 0.3701, 0.1955], ["O", "2i", 0.1587, 0.6387, 0.4594], ["O", "2i", 0.261, 0.7279, 0.942], ["O", "2i", 0.3567, 0.8772, 0.3472], ["O", "2i", 0.3603, 0.2997, 0.9727], ["O", "2i", 0.3962, 0.3389, 0.5783], ["O", "2i", 0.4133, 0.5331, 0.7595], ["O", "2i", 0.4305, 0.1597, 0.3411], ["N", "2i", 0.0133, 0.1656, 0.7876], ["H", "2i", -0.0154, 0.9519, 0.8908], ["H", "2i", 0.0045, 0.9144, 0.6333], ["H", "2i", 0.0432, 0.785, 0.113], ["H", "2i", 0.1352, 0.2316, 0.7167], ["H", "2i", 0.1321, 0.8414, 0.2604], ["H", "2i", 0.2483, 0.0284, 0.5735], ["H", "2i", 0.2291, 0.3285, 0.0559], ["H", "2i", 0.2725, 0.0255, 0.8525], ["H", "2i", 0.3809, 0.3856, 0.9002], ["H", "2i", 0.4251, 0.7161, 0.9705], ["H", "2i", 0.3958, 0.4235, 0.6462], ["H", "2i", 0.4124, 0.0509, 0.3424]], "relaxed_in": "r²SCAN+rVV10", "starting_structure": "a measured one from the Crystallography Open Database"}, "ground_state": {"method": "r²SCAN+rVV10", "program": "dft", "energy_above_hull_meV_per_atom": 109, "magnetic_order": "none"}, "notes_on_the_results": {"notes": ["The holes are so heavy that they may hop rather than move in bands, which the calculation assumes.", "The bands are r²SCAN's, corrected by a fit to HSE06's own levels at 37 k-points. Near the edges the fit misses a point that is left out of it by about 1 meV, on average.", "The bands have a gap of 6.67 eV, against a gap of 5.61 eV in r²SCAN with spin–orbit coupling.", "Within 0.3 eV of their top, the valence bands have maxima at the zone-boundary point k = (0.5, 0.5, 0) (one valley). Here k is in the reciprocal axes of the conventional cell. Valleys with a barrier of under 15 meV between them count as one. Where two bands cross, the interpolation can make the crossing look like a valley.", "The sums count the calculated bands' states within 1.2 eV of the band edges, with BoltzTraP2's limit on the Fermi function's argument (fd._FD_XMAX) set to 60. For the second set, our script finds the mean squared velocity at each energy in bins of 0.005 meV, on up to eight randomly shifted k-meshes.", "BoltzTraP2 interpolated the bands from 690 k-points that symmetry leaves distinct, and misses further points near the edges by about 1 meV. The crystal's lattice planes lie up to 9.0 Å apart, so each k-point near a band edge was put on a line of 16 across the zone, at right angles to those planes. As a check, the sums were repeated with lines of half as many, and with a Fourier series that is smoother from one line to the next, each time with other random shifts. That changes the given tables of Seebeck coefficients and conductivities by 1% or less, with a coefficient's size taken as at least 86 μV/K and at most 500."]}, "run_times": {"this_property": ["r²SCAN single point, 2 runs (54 atoms): 8 s (24 k-points) and 18 s (84 k-points) on 16 vCPUs (AMD EPYC).", "r²SCAN single point with band energies, 2 runs (54 atoms, 24 k-points): 17 s (bands at 29 k-points) and 20 s (bands at 85 k-points) on 16 vCPUs (AMD EPYC).", "r²SCAN+SOC single point with band energies, 5 runs (54 atoms, 24 k-points): from 36 s (bands at 10 k-points) to 99 s (bands at 43 k-points) on 16 vCPUs (Intel Xeon), summing to 6.0 min.", "Gaussian-process model of a hybrid's correction to the bands, 3 runs: 1 to 2 s each on 4 vCPUs, summing to 5 s.", "HSE06+SOC single point with band energies, 4 runs (54 atoms, 12 k-points, light settings): from 2.3 min (bands at 6 k-points) to 4.3 min (bands at 9 k-points) on 32 vCPUs (Intel Xeon), summing to 12 min.", "r²SCAN+SOC single point with band energies, 8 runs (54 atoms, 24 k-points): from 1.8 min to 3.7 min (both of those: bands at 72 k-points) on 16 vCPUs (Intel Xeon), summing to 19 min.", "BoltzTraP2, band interpolation and Boltzmann transport, 3 runs (54 atoms, 9 bands): from 17 s (346 irreducible k-points) to 21 s (690 irreducible k-points) on 4 vCPUs (AMD EPYC), summing to 56 s.", "BoltzTraP2, band interpolation and search for valleys (54 atoms, 9 bands, 119 irreducible k-points): 3 s on 4 vCPUs (AMD EPYC).", "Together these used 13 vCPU-hours."]}}